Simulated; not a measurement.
{"formula": "Ca2Au7Zn2", "space_group": "C2/m", "property": "optical response and colour of a metal", "method": {"name": "r²SCAN", "program": "dft", "known_error": "In our tests on 21 metals, its reflectance near 633 nm missed the measured one by 4 percentage points in the median, but by 19 to 28 in copper, TiN and AuAl₂, and in an earlier test by 38 in VN."}, "notes": ["The spectrum is that of independent particles, without local fields or spin–orbit coupling. The free electrons' damping isn't calculated, but taken as 0.1 eV. The transitions between bands are smeared by 0.1 eV, and their lifetimes, which would smooth peaks and dips, are left out.", "A reflectance is a flat surface's at normal incidence, and the colour is that of its mirror reflection in daylight. They and ε are means over polarisations. The film is free-standing and has that mean ε, and the sunlight is AM1.5G. The sphere is far smaller than the wavelength, and a value for a range is a mean over photon energy.", "r²SCAN puts the filled d bands of Au too high, so any transitions from them begin too low, in a true metal by some tenths of an eV.", "The lowest plasmon is taken as the first energy at which ε₁ rises through zero with an ε₂ under 2, or under 5 if that zero is sharp."], "values": {"unscreened_plasma_energy_of_free_electrons_eV": 5.02, "least_unscreened_plasma_energy_over_polarisations_eV": 3.42, "polarisation_of_plasmon_and_onset": "in the direction in which the crystal conducts best", "lowest_plasmon_eV": null, "interband_onset_eV": null, "reflectance_percent": {"450 nm": 59, "550 nm": 73, "633 nm": 74, "650 nm": 75}, "permittivity_at_633_nm": {"ε1": -14, "ε2": 11}, "interband_ε2": {"0.5 eV": 101, "0.75 eV": 53, "1 eV": 37, "1.25 eV": 27, "1.5 eV": 18, "2 eV": 10, "3 eV": 5.0, "5 eV": 5.1}, "plasmonic_quality_−ε1/ε2_at_633_nm": 1.3, "colour_CIELAB": {"L*": 88, "a*": -4, "b*": 11, "C*": 12}, "sunlight_absorbed_by_an_opaque_piece_percent": 27, "daylight_through_a_10_nm_film_percent": 39, "width_of_hyperbolic_range_eV": 0.0, "absorption_of_a_small_sphere_in_water_um2_per_um3": {"400 to 700 nm": 31, "700 to 1350 nm": 3.4}, "mean_interband_ε2_from_800_to_2500_nm": 42}, "structure": {"cell": {"a": 10.262, "b": 9.1, "c": 5.391, "beta": 116.41}, "sites": [["Ca", "4g", 0, 0.2465, 0], ["Au", "2c", 0, 0, 0.5], ["Au", "4i", 0.2736, 0, 0.0148], ["Au", "8j", 0.163, 0.2544, 0.6453], ["Zn", "4i", 0.2687, 0, 0.5119]], "relaxed_in": "r²SCAN", "starting_structure": "a calculated one from the Alexandria database"}, "ground_state": {"method": "r²SCAN", "program": "dft", "energy_above_hull_meV_per_atom": 61, "magnetic_order": "none"}, "notes_on_the_results": {"notes": ["The free electrons' plasma energy is 5.02 eV (6.6 along b, 4.6 at 7° from c and 3.4 nearly perpendicular to the bc plane). The plasmon is given for light polarised in the direction in which the crystal conducts best. That polarisation's ε₁ first rises through zero at 7.44 eV, but with an ε₂ of 2.3 that is too damped to count as a plasmon. With such a loss a zero counts only if its width is under a fifth of its energy, and this one's width is more than that energy. That polarisation has no plasmon up to 22 eV.", "For light polarised in the direction in which the crystal conducts best, the ε₂ of the transitions between bands is already over 1 at 0.3 eV, the lowest energy that is looked at, so no onset is given.", "At 633 nm, by axis, ε is −20 + 5.5i along b, −14 + 11i along c and −6.7 + 16i perpendicular to the bc plane. Depending on the polarisation, the reflectance runs from 60 to 89%, a contrast of 30 points by the unrounded values.", "The absorption of a small sphere of it in water has no strong, clear peak between 0.5 and 5 eV, but rises to 81 μm² per μm³ by 5 eV. The sphere's plasmon needs ε₁ near −3.5 and a small ε₂.", "From 3.42 eV to 5.44 eV, ε₁ is negative for one polarisation and positive for another, and that is the widest of several such stretches. But to count as hyperbolic it has to be larger in size than ε₂ in both, and no such range is 0.05 eV wide. Within that stretch it comes nearest at 3.92 eV, where ε is −1.9 + 4.5i along b and 1.8 + 5.3i at 17° from a."]}, "run_times": {"this_property": ["r²SCAN single point with independent-particle optics (11 atoms, 288 k-points, 144-point k-mesh for the optics, 165 bands, k·p interpolation between the k-points): 70 s on 16 vCPUs (Intel Xeon)."]}}